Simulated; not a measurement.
{"step": "RuF2* + H* → RuF* + HF*", "face": "Ru(0001)", "about": "Part of a network of reactions for the thermal atomic layer deposition of Ru on itself. The slab was cut from the crystal at rev-vdW-DF2's lattice (a = 2.711, c = 4.276 Å), and is 6.4 Å thick, with its lowest 50% of atoms held. In rev-vdW-DF2's tests of this slab with Cl, CO and an adatom, a finer k-mesh than the energies' moved an energy of adsorption by up to 0.01 eV (0.5%), a wider cell (where the site was the same) by 0.01 eV (0.6%), and more held layers by 0.07 eV (3.3%), where the percentages are of those energies' mean size.", "method": "Plane-wave PAW DFT in our DFT code. rev-vdW-DF2 made the structures and vibrations, from starts that learned potentials proposed, and r²SCAN+rVV10, optB88-vdW and RPBE are single points on those structures. optB88-vdW is close kin to rev-vdW-DF2, so their agreement shows little, and RPBE has no dispersion, so it binds large fragments too weakly. A star marks what is adsorbed. Each fragment is alone in its cell on a clean face, where a film that grows is crowded and rough. Energies are electronic, with no zero-point energy unless they say so. The slab is Ru64, with its lowest 32 atoms held, in a cell of 1.02 nm² by 22.5 Å, with a dipole correction. Its k-mesh is 2×2 shifted for structures and 3×3 shifted for energies, which are extrapolated from a Gaussian smearing of 0.2 eV. Each energy had a search for lower electronic states. rev-vdW-DF2's also tested for a magnet, and the other methods have spin only where it found one. Wavenumbers are with the slab held still, so by the reduced mass the stretch of a bond to one of its atoms is too low, by up to about half where that atom is much the lighter. Reactants and products are each at their lowest found, and apart, from runs that aren't among those timed here. Atoms count as bonded within 1.22 times the sum of their covalent radii plus 0.1 Å, and hollows of different stacking aren't told apart.", "search": "The learned potential PET-MAD began 18 scans and 40 guesses with the bonds half made, and refined the lowest, which it also tried at 24 other places. Another learned potential climbed from 32 copies of the lowest tops. DFT tried 2 of the lowest paths, and a lower one may exist. Moves between sites and conformers are taken to be faster than the step. One calculator jumped between all these structures, which is the likely cause of any warning on its trajectory's energy.", "known_errors": ["Against 15 barriers of small molecules on Ru, Rh, Ir and NiAl, derived from measurements (three are those of functionals that match molecular beams, one of them RPBE), the mean absolute error was 0.41 eV (46% of the mean size) in rev-vdW-DF2, 0.50 (55%) in r²SCAN+rVV10, 0.35 (39%) in optB88-vdW and 0.16 (18%) in RPBE. On average rev-vdW-DF2 put the 7 from the gas 0.56 eV (77%) too low, the 5 splittings on the surface 0.29 eV (31%) too low and the 3 recombinations 0.28 eV (22%) too high. In rev-vdW-DF2, 29 differences between them of over 0.2 eV (0.87 on average) were 58% off, and 86% had the right sign. So rev-vdW-DF2 missed our pass mark (0.2 eV and 25%, with differences under 50% off and 85% right in sign). RPBE met it. Trends between faces are barely tested. No measured case had a halogen, a precursor or a large ligand, or was on Mo or a silicide.", "In all 26 whole reactions that were checked against tabulated enthalpies (of metal halides, carbonyls and RuO₄), all four methods put the way from the gaseous precursor to the film too far uphill, by a mean 1.6 to 1.9 eV a molecule (47% to 57% of the mean size). Their spread doesn't show this error, and how it's shared among the steps is unknown.", "A random 162 steps were searched again on PET-MAD alone, about three times as hard and from another seed. In rev-vdW-DF2 its top was over 0.1 eV lower (about 14% of a typical barrier) in 24, and that much higher in 11. Only 10 of the lower ones were converged saddles that lead to the products, and those were at most 0.5 eV lower.", "As a test of the program alone, VASP made r²SCAN+rVV10 single points on the same structures for 1099 steps of smaller fragments without spin. Its barriers differed from our DFT code's by a mean 0.004 eV (0.6% of their mean size), and by at most 0.03."], "outcome": "The top is a saddle that was converged on DFT's forces, with a negative curvature along its mode. DFT relaxations from its two sides gave the structures before and after it. Those could stop at 0.05 eV/Å, so either may be a shelf and no true minimum.", "reaction_energy_eV": {"rev-vdW-DF2": 0.38, "r²SCAN+rVV10": 0.53, "optB88-vdW": 0.38, "RPBE": 0.19, "range": "0.34 eV, 92% of their mean size (0.15 eV without RPBE)", "signs": "agree"}, "in_rev-vdW-DF2": {"apart": {"RuF2*": "Ru to 3 Ru; F to 1 Ru", "H*": "H to 3 Ru", "RuF*": "Ru to 3 Ru", "HF*": "no bond to the slab"}, "along_the_path": {"before": {"eV_against_the_top_on_the_structures_mesh": -1.12, "parting_Ru1–F3_Å": 2.05, "forming_F3–H4_Å": 3.3, "bonded": "Ru to 3 Ru; F to 1 Ru; H to 3 Ru"}, "top": {"eV_against_the_top_on_the_structures_mesh": 0.0, "parting_Ru1–F3_Å": 2.21, "forming_F3–H4_Å": 1.33, "bonded": "Ru to 3 Ru"}, "after": {"eV_against_the_top_on_the_structures_mesh": -1.01, "parting_Ru1–F3_Å": 3.27, "forming_F3–H4_Å": 1.01, "bonded": "Ru to 3 Ru; F to 1 Ru"}}, "at_the_top": {"bonds_to_the_slab_Å": {"Ru1–Ru(s)": [2.35, 2.35, 2.56]}, "own_bonds_Å": {"Ru1–F2": 1.87, "Ru1–F3": 2.21}, "bader_charge_e": -0.37, "bader_charges_e": {"Ru1": 0.64, "F2": -0.55, "F3": -0.63, "H4": 0.16}, "work_function_eV": {"clean": 5.3, "with_it": 6.15}, "d_band_centre_of_the_bonded_atoms_when_clean_eV": -1.46, "largest_move_of_a_slab_atom_Å": 0.14, "wavenumbers_cm-1": "1123i 60 69 80 122 148 156 203 345 397 613 774", "structure_Å": "Ru1 0.00 0.00 1.79; F2 0.06 -0.55 3.57; F3 -0.82 1.92 2.52; H4 -1.28 2.55 1.44; Ru(s) -1.44 -0.64 0.05; Ru(s) 1.48 -0.62 0.07; Ru(s) 0.05 1.87 0.04"}}, "notes_on_the_results": {"doubts": ["The minimum just after the top lies 0.27 eV below the products apart, so the way back from there is that much higher."]}, "run_times": ["a search for a fragment's poses with the learned potential PET-MAD (67 atoms): 358 s on 16 vCPUs (AMD EPYC).", "a search for a step's saddles with the learned potential PET-MAD (68 atoms): 2,028 s on 16 vCPUs (AMD EPYC).", "rev-vdW-DF2 search for a saddle and its ends in our DFT code, with the learned potential PET-MAD choosing the steps (68 atoms): 1,374 s on 16 vCPUs (AMD EPYC).", "rev-vdW-DF2 relaxation of a slab in our DFT code (64 atoms): 29 s on 16 vCPUs (AMD EPYC).", "rev-vdW-DF2 single point on a slab in our DFT code, with a search for lower electronic states, 3 runs (64 to 68 atoms): 16 to 335 s each on 16 vCPUs (AMD EPYC).", "r²SCAN+rVV10 single point on a slab in our DFT code, with a search for lower electronic states, 2 runs (64 to 68 atoms): 130 to 140 s each on 16 vCPUs (AMD EPYC).", "optB88-vdW single point on a slab in our DFT code, with a search for lower electronic states, 2 runs (64 to 68 atoms): 32 to 55 s each on 16 vCPUs (AMD EPYC).", "RPBE single point on a slab in our DFT code, with a search for lower electronic states, 2 runs (64 to 68 atoms): 24 to 56 s each on 16 vCPUs (AMD EPYC).", "searches for saddles and their ends with a learned potential, and not DFT (68 atoms): 16 s on one shared H100.", "rev-vdW-DF2 force constants of an adsorbate by finite differences in our DFT code (68 atoms): 315 s on 16 vCPUs (AMD EPYC)."]}